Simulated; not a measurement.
{"formula": "BaWO2F4", "space_group": "P2/c", "property": "band gap", "method": {"name": "HSE06, without phonons or spin–orbit coupling, but for the values that name the coupling", "program": "dft"}, "notes": ["The change that spin–orbit coupling makes to the gap is from HSE06 made self-consistent with it.", "Coordinates of k are in the reciprocal axes of the conventional cell."], "structure": {"cell": {"a": 14.068, "b": 5.036, "c": 19.414, "beta": 133.37}, "sites": [["Ba", "4g", 0.22, 0.0456, 0.112], ["Ba", "4g", 0.2782, 0.0385, 0.892], ["W", "4g", 0.039, 0.4651, 0.8898], ["W", "4g", 0.4641, 0.4444, 0.8516], ["O", "4g", 0.0756, 0.2947, 0.1474], ["O", "4g", 0.1286, 0.4026, 0.3665], ["O", "4g", 0.3846, 0.417, 0.2418], ["O", "4g", 0.4192, 0.3235, 0.0681], ["F", "4g", 0.0193, 0.2351, 0.5569], ["F", "4g", 0.0712, 0.2398, 0.718], ["F", "4g", 0.1567, 0.127, 0.9469], ["F", "4g", 0.1682, 0.4388, 0.5229], ["F", "4g", 0.3353, 0.4413, 0.3548], ["F", "4g", 0.332, 0.1273, 0.7827], ["F", "4g", 0.4265, 0.2049, 0.6433], ["F", "4g", 0.4871, 0.2099, 0.5413]], "relaxed_in": "r²SCAN", "starting_structure": "a calculated one from the Open Quantum Materials Database"}, "values": {"band_gap_eV": 5.87, "gap_type": "indirect, but nearly direct", "valence_top_at": "Γ", "conduction_bottom_at": "zone-boundary point k = (0.5, 0, 0)", "least_direct_gap_eV": 5.89, "least_direct_gap_at": "zone-boundary point k = (0.5, 0, 0)", "band_gap_with_spin_orbit_eV": 5.8, "least_direct_gap_with_spin_orbit_eV": 5.81}, "ground_state": {"method": "r²SCAN", "program": "dft", "energy_above_hull_meV_per_atom": 0, "band_gap_eV": 4.64, "band_gap_with_spin_orbit_eV": 4.57, "magnetic_order": "none"}, "notes_on_the_results": {"on_the_method": {"known_error": "In our tests on 35 oxides of early transition metals to which it gave over 4 eV, HSE06's gap was always wider than the measured one, mostly an edge of absorption, by 1.0 eV on average."}}, "run_times": {"this_property": ["HSE06 single point with band energies, 2 runs (64 atoms): 44 s (4 k-points, bands at 1 k-point) and 95 s (6 k-points, bands at 6 k-points) on 32 vCPUs (Intel Xeon).", "HSE06+SOC single point with band energies (64 atoms, 4 k-points, bands at 1 k-point): 6.4 min on 32 vCPUs (Intel Xeon).", "Together these used 4.6 vCPU-hours."]}}